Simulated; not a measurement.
{"formula": "BCl3", "space_group": "P6_3/m", "property": "spin–orbit splittings at the band edges", "method": {"name": "r²SCAN with spin–orbit coupling", "program": "dft", "known_error": "In our tests on 11 semiconductors with no atom heavier than tellurium, r²SCAN's split-off energies were typically 5% under the measured ones (in Carrier and Wei, arXiv:cond-mat/0403409), while its gaps are usually too narrow, and its spin splittings have had only one test against measurement (Sakano et al., arXiv:1205.3005)."}, "notes": ["The bands, and so the gap, were made self-consistent with spin–orbit coupling, with no atom moved.", "The crystal has an inversion, which with time reversal keeps every level twofold, so no band's spins are split.", "Coordinates of k are in the reciprocal axes of the conventional cell.", "The remaining notes are on the crystal's structure and ground state.", "In a crystal of molecules, the gap in r²SCAN+rVV10 was typically 35 to 45% narrower than by G₀W₀ in our tests."], "structure": {"cell": {"a": 6.003, "c": 6.356}, "sites": [["B", "2c", "1/3", "2/3", 0.25], ["Cl", "6h", 0.0523, 0.3686, 0.25]], "relaxed_in": "r²SCAN+rVV10", "starting_structure": "a measured one from the Crystallography Open Database"}, "values": {"r²SCAN_gap_without_the_coupling_eV": 4.96, "r²SCAN_gap_with_the_coupling_eV": 4.96, "valence_top_at": "near k = (0.31, 0.33, 0)", "conduction_bottom_at": "Γ", "valence_spin_splitting_meV": 0, "valence_spin_splitting_coefficient_α_eV_Å": 0, "conduction_spin_splitting_meV": 0, "conduction_spin_splitting_coefficient_α_eV_Å": 0}, "ground_state": {"method": "r²SCAN+rVV10", "program": "dft", "energy_above_hull_meV_per_atom": 0, "magnetic_order": "none"}, "notes_on_the_results": {"notes": ["Without the coupling, neither edge is a threefold level that lies clear of the other bands, so no split-off energy is given.", "The remaining notes are on the crystal's structure and ground state.", "Its volume ends 5% smaller than in the measured structure from which it began. The calculation leaves out thermal and zero-point expansion."]}, "run_times": {"this_property": ["r²SCAN single point, 2 runs (8 atoms): 6 s (4×4×4 k-mesh) and 7 s (6×6×6 k-mesh) on 4 vCPUs (AMD EPYC).", "r²SCAN single point with band energies, 2 runs (8 atoms, 4×4×4 k-mesh): 8 s (bands at 40 k-points) and 9 s (bands at 69 k-points) on 4 vCPUs (AMD EPYC).", "r²SCAN+SOC single point with band energies (8 atoms, 4×4×4 k-mesh, with a search for the band edges over many further k-points): 6 s on 16 vCPUs (AMD EPYC).", "Together these used 3.6 vCPU-minutes."]}}